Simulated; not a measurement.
{"formula": "CaRh2Ga9", "space_group": "P6/mmm", "property": "orbital make-up of the electronic states", "method": {"name": "r²SCAN, with Löwdin's projections of the states", "program": "our DFT code", "known_error": "In our tests on 61 crystals, our DFT code and VASP agreed within 0.05 eV on a centre and 1 point on a share nine times in ten, but another choice of orbitals often changes a share by 10 to 60% of itself, and typically moves a centre by 0.1 eV, or by 0.3 for an early metal's d and 0.7 for a metal's p."}, "notes": ["Our DFT code projects the states on free atoms' orbitals, made orthogonal by Löwdin's method, and our own script averages over energy, so counts and shares are approximate.", "A shell's centre is the mean energy of the middle 80% of its filled states, over all its element's atoms, and its marks are the means around their 10% and 90% points. Its count includes its share of the bonds, so a formally empty shell has one too.", "Energies are from the Fermi level, and states are counted down to −12 eV, or −17 for Ga 4s and Ga 4p. A shell may have gaps between its marks, so its centre is a mean and needn't be a level. Weight in a distant band can pull a mark far out, and the centre too.", "Densities of states are of both spins, and are converged to about 5%, except beside narrow peaks and in dips. Those at the Fermi level are averaged over about 0.1 eV, so beside a steep edge they take in its tail.", "The rest of the states lies in shells that aren't named, such as most elements' outer s, or in no orbital, as between the atoms. Most metals' empty p shells aren't projected on, so their neighbours' counts and shares take in part of that weight.", "The empty d shell of Ca is projected on for the shares, and not for the counts.", "The d shell of Ca is wide enough to take in part of the neighbours' states, so its weight at the Fermi level can be too high."], "values": {"filled_shells": {"Rh 4d": {"electrons_per_atom": 8.3, "centre_eV": -3.79, "lower_mark_eV": -5.8, "upper_mark_eV": -1.8}, "Ga 4s": {"electrons_per_atom": 1.1, "centre_eV": -6.83, "lower_mark_eV": -10.2, "upper_mark_eV": -2.9}, "Ga 4p": {"electrons_per_atom": 2.1, "centre_eV": -4.03, "lower_mark_eV": -8.9, "upper_mark_eV": -1.0}}, "states_at_the_fermi_level_per_eV_per_atom": 0.22, "mean_states_per_eV_per_atom_in_ranges_from_the_fermi_level": {"−1.5 to 0 eV": 0.27, "−0.3 to 0 eV": 0.16, "0 to 0.3 eV": 0.29, "0 to 1.5 eV": 0.39}, "shares_at_the_fermi_level_percent": {"Ga 4p": 45, "Rh 4d": 21, "Ga 4s": 19, "Ca 3d": 8, "the rest": 8}, "states_at_the_fermi_level_per_eV_per_atom_of_its_element": {"Ca 3d": 0.21, "Rh 4d": 0.28, "Ga 4s": 0.055, "Ga 4p": 0.13}}, "structure": {"cell": {"a": 8.097, "c": 3.806}, "sites": [["Ca", "1a", 0, 0, 0], ["Rh", "2c", "1/3", "2/3", 0], ["Ga", "3f", 0.5, 0, 0], ["Ga", "6m", 0.2001, 0.4002, 0.5]], "relaxed_in": "r²SCAN", "starting_structure": "a calculated one from the Alexandria database"}, "ground_state": {"method": "r²SCAN", "program": "our DFT code", "energy_above_hull_meV_per_atom": 55, "magnetic_order": "none"}, "notes_on_the_results": {"notes": ["Within 1.5 eV of the Fermi level the density of states, per eV and atom and averaged over about 0.1 eV, is highest (0.55) at the upper end of that range. Within 1.5 eV of the Fermi level it is lowest (0.15) at −0.20 eV."]}, "run_times": {"this_property": ["Our DFT code, r²SCAN single point with density of states, 2 runs (12 atoms, 225 k-points, 1,700-point k-mesh for the density of states): 18 to 19 s each on 16 vCPUs (AMD EPYC).", "Of these, the runs added for the analysis of the shells (methods run: r²SCAN) used 4.8 vCPU-minutes.", "Of these, the runs added for the analysis of the Fermi level (methods run: r²SCAN) used 5.1 vCPU-minutes.", "A calculation may also rest on runs that weren't added for it."]}}